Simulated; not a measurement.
{"formula": "Ca5Cu4", "space_group": "P2_1/c", "property": "electric field gradients and quadrupole couplings", "method": {"name": "r²SCAN", "program": "dft", "known_error": "In our tests on 74 crystals, 83 quadrupole couplings of various elements lay typically 10% from the measured ones, and within 25% four times in five, though small ones can be far off."}, "notes": ["The gradients are for atoms at rest. Vzz is the tensor's principal value of largest size. A coupling is the size of eQVzz/h, for the isotope's tabulated quadrupole moment Q (Stone, IAEA, INDC(NDS)-0833, 2021). A site's number counts its element's sites in the structure's order."], "caution": "Some of these results are doubtful; see the notes after them.", "structure": {"cell": {"a": 7.848, "b": 7.806, "c": 7.718, "beta": 105.41}, "sites": [["Ca", "2a", 0, 0, 0], ["Ca", "4e", 0.2644, 0.1765, 0.7446], ["Ca", "4e", 0.2975, 0.6802, 0.9055], ["Cu", "4e", 0.0029, 0.6095, 0.1097], ["Cu", "4e", 0.4155, 0.0226, 0.1058]], "relaxed_in": "r²SCAN", "starting_structure": "a guess, made by putting other elements into another crystal's structure, and relaxing or resizing it with learned potentials"}, "values": {"sites": {"Ca1": {"Vzz_1e21_V_per_m2": -0.3, "asymmetry": 0.69, "isotope": "43Ca", "quadrupole_coupling_size_MHz": 0.3, "highest_NQR_line_MHz": 0.061}, "Ca2": {"Vzz_1e21_V_per_m2": 1.04, "asymmetry": 0.76, "isotope": "43Ca", "quadrupole_coupling_size_MHz": 1.02, "highest_NQR_line_MHz": 0.206}, "Ca3": {"Vzz_1e21_V_per_m2": -1.25, "asymmetry": 0.91, "isotope": "43Ca", "quadrupole_coupling_size_MHz": 1.24, "highest_NQR_line_MHz": 0.241}, "Cu1": {"Vzz_1e21_V_per_m2": 2.29, "asymmetry": 0.81, "Vzz_axis": "at 88° to its shortest bond (to Cu)", "isotope": "63Cu", "quadrupole_coupling_size_MHz": 12.2, "highest_NQR_line_MHz": 6.72}, "Cu2": {"Vzz_1e21_V_per_m2": 2.54, "asymmetry": 0.62, "Vzz_axis": "at 83° to its shortest bond (to Cu)", "isotope": "63Cu", "quadrupole_coupling_size_MHz": 13.5, "highest_NQR_line_MHz": 7.18}}}, "ground_state": {"method": "r²SCAN", "program": "dft", "energy_above_hull_meV_per_atom": 39, "magnetic_order": "none"}, "notes_on_the_results": {"notes": ["By Löwdin's projections, Cu1's d orbitals hold 9.79 electrons, and dxy + dx²−y² − (dxz + dyz)/2 − dz² is 0.00, with z along the axis of Vzz; Cu2's d orbitals hold 9.79 electrons, and dxy + dx²−y² − (dxz + dyz)/2 − dz² is 0.00, with z along the axis of Vzz. These counts move charge from anions to cations, so they compare only between sites with like neighbours, and to about 0.03 electron. A positive imbalance makes Vzz more positive, but uneven p orbitals, which aren't counted, often outweigh it.", "At Ca1, Ca2 and Ca3, a coarser mesh of k-points may change the gradient by up to a quarter, or by 0.04 × 10²¹ V/m² where it is small.", "Where the asymmetry is near 1, Vzz's sign and axis say little."]}, "run_times": {"this_property": ["r²SCAN single point with electric field gradients, 2 runs (18 atoms): 45 s (192 k-points) and 86 s (392 k-points) on 16 vCPUs (Intel Xeon).", "r²SCAN single point (18 atoms, 192 k-points): 64 s on 16 vCPUs (Intel Xeon).", "Together these used 52 vCPU-minutes."]}}